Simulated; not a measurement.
{"formula": "Mg2Co3Ga4", "space_group": "Fmmm", "property": "relaxed structure and formation energy", "method": {"name": "r²SCAN", "program": "dft", "known_error": "On magnetic metals in our tests, it missed measured formation enthalpies by 0.08 eV per atom and volumes by 2% on average. Its competing phases and elements may have used any of our builds. Put on one zero, their energies agreed within 0.13 meV per atom in nine of ten, but about one magnetic run in fifty ended in another state."}, "notes": ["A learned potential took the relaxation's first steps, and DFT finished it. No distortion of lower symmetry was looked for, except any that an order of spins or orbitals brings, so the crystal may be unstable against one.", "The hull is built from a list of measured and predicted phases of these elements, in the same method. Most of those were relaxed by a learned potential and then loosely by DFT, which in a few left the potential's cell as it was.", "In our tests the cohesive energies of 22 transition metals missed by 0.4 eV per atom on average, and a compound carries its elements' errors in proportion.", "The states at the Fermi level are averaged over about 0.1 eV.", "A label such as Co1 counts that element's sites, in the structure's order.", "The formation energy is relative to hcp Mg, ferromagnetic fcc Co (lower in r²SCAN than its usual form) and α-Ga.", "Our list of phases has no other structure of this formula, so none was compared.", "r²SCAN puts the magnetic metals Cr, Fe and Co too low in energy beside many of their compounds, so one that has been made can seem unstable, most of all where that element is among its competing phases. In our tests, the formation energies of CoSb, Co₂P, Zr₂Co, HfCo₂, FeGe, FeSi and Cr₃Si lay about 0.1 to 0.2 eV per atom above measured ones, but those of Pt's alloys with Cr or Fe (CrPt₃, FePt, FePt₃ and Fe₃Pt) lay about as far below.", "r²SCAN can give a metal moments that are too large, or that the real one lacks, and can choose the wrong order."], "caution": "Some of these results are doubtful; see the notes after them.", "values": {"formation_energy_eV_per_atom": -0.138, "energy_above_hull_meV_per_atom": 67, "cohesive_energy_eV_per_atom": 3.36, "band_gap_eV": 0.0, "states_at_fermi_level_per_eV_per_atom": 0.34, "unenhanced_sommerfeld_coefficient_mJ_per_K2_per_mol_of_atoms": 0.8, "density_g_per_cm3": 6.31, "volume_Å3_per_atom": 14.74, "magnetic_order": "antiferromagnetic", "kind_of_order_is_decided_in_this_method": true, "net_moment_μB_per_formula_unit": 0.0, "dimensions_of_bonding": 3, "is_polar": false, "nearest_neighbours_Å": {"Co–Co": 2.46, "Co–Ga": 2.49, "Mg–Co": 2.84}, "neighbours": {"Mg": "6 Co (4 at 2.84 and 2 at 2.92 Å), 1 Mg at 2.86 Å and 8 Ga (2 at 2.90, 4 at 2.96 and 2 at 3.03 Å)", "Co1": "4 Co at 2.46 Å, 4 Ga at 2.49 Å and 4 Mg at 2.92 Å [icosahedron]", "Co2": "4 Co (2 at 2.46 and 2 at 2.55 Å), 4 Ga at 2.54 Å and 4 Mg at 2.84 Å [icosahedron]", "Ga": "3 Co (1 at 2.49 and 2 at 2.54 Å), 4 Ga (1 at 2.52, 1 at 2.75 and 2 at 2.93 Å) and 4 Mg (1 at 2.90, 2 at 2.96 and 1 at 3.03 Å)"}, "lowest_mixture_of_other_formulas": [{"formula": "MgCoGa2", "space_group": "P2_1/c", "share_of_atoms": 0.444, "formation_energy_eV_per_atom": -0.219, "structure_is_from": "OQMD"}, {"formula": "MgCoGa", "space_group": "Imma", "share_of_atoms": 0.333, "formation_energy_eV_per_atom": -0.197, "structure_is_from": "OQMD"}, {"formula": "CoGa", "space_group": "Pm-3m", "share_of_atoms": 0.222, "formation_energy_eV_per_atom": -0.189, "structure_is_from": "the Materials Project"}], "energy_above_that_mixture_meV_per_atom": 67}, "structure": {"cell": {"a": 5.09, "b": 8.416, "c": 12.391}, "sites": [["Mg", "8i", 0, 0, 0.3847], ["Co", "4a", 0, 0, 0], ["Co", "8e", 0.25, 0.25, 0], ["Ga", "16m", 0, 0.1634, 0.1671]], "relaxed_in": "r²SCAN", "before_relaxation": {"source": "a calculated one from the Alexandria database", "space_group": "Fmmm", "cell": {"a": 5.147, "b": 8.596, "c": 12.256}, "sites": [["Mg", "8i", 0, 0, 0.387], ["Co", "4a", 0, 0, 0], ["Co", "8e", 0.25, 0.25, 0], ["Ga", "16m", 0, 0.1663, 0.1607]]}}, "notes_on_the_results": {"notes": ["In a separate calculation of its elastic constants at 0 K, a strain lowered the structure's energy, so it came out mechanically unstable. These values are for it undistorted.", "Against the structure on which the magnetic orders were first compared, the lowest one's relaxation strains the crystal by up to 1.8% and shifts atoms by up to 0.07 Å."]}, "run_times": {"relaxation_and_ground_state": ["The learned potential PET-OMat, first guess at the structure, which DFT may not use (9 atoms): 7 s on 4 vCPUs (Intel Xeon).", "r²SCAN single point, 4 runs (9 atoms): from 9 s (384 k-points, light settings) to 29 s (384 k-points, spin-polarised, light settings) on 4 vCPUs, summing to 67 s.", "r²SCAN single point, 13 runs (spin-polarised): from 12 s (9 atoms, 384 k-points, light settings) to 56 s (36 atoms, 96 k-points, light settings) on 16 vCPUs, summing to 6.0 min.", "r²SCAN relaxation, 6 runs (spin-polarised): from 13 s (9 atoms, 300 k-points, 6 steps) to 67 s (18 atoms, 192 k-points, 7 steps) on 16 vCPUs, summing to 3.6 min.", "r²SCAN single point with band energies (18 atoms, 336 k-points, bands at 144 k-points, spin-polarised): 48 s on 16 vCPUs (AMD EPYC).", "Together these used 2.8 vCPU-hours."]}}